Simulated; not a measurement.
{"formula": "Ga2CrNpO8", "space_group": "Cmmm", "property": "refractive index and optical absorption", "method": {"name": "r²SCAN by independent particles, moved to HSE06's gap, without excitons, local fields, phonons or spin–orbit coupling", "program": "dft", "known_error": "We have no test on magnets, and in our tests on 54 other crystals with direct gaps over 1.2 eV, it missed the refractive index measured below the gap by 3% on average."}, "notes": ["Spin–orbit coupling, which is left out, splits a partly filled f shell, and may change the gap and this spectrum markedly.", "The onsets share the error of HSE06's gap. We have no test on such magnets, and in our tests on four magnetic dioxides of actinides HSE06 missed the measured gap by 0.3 eV on average.", "The remaining notes are on the crystal's structure and ground state.", "A partly filled 5f shell has several states in r²SCAN, and a calculation can end in one that is up to 0.1 eV per atom above the lowest, with another gap and another ranking of the magnetic orders.", "The ground state's moments on neptunium are the spins alone, without the orbital moments that spin–orbit coupling brings. The real moments on neptunium, and their order, may be quite different, or they may vanish.", "r²SCAN puts the filled 5f levels of neptunium too high and the empty ones too low, so the real gap may be much wider than r²SCAN's, as it was by 1.5 to 2 eV in our tests of three dioxides.", "r²SCAN can choose the wrong magnetic order, or give one to a crystal that really has none."], "caution": "Some of these results are doubtful; see the notes after them.", "structure": {"cell": {"a": 6.426, "b": 6.56, "c": 6.14}, "sites": [["Ga", "4k", 0, 0, 0.2343], ["Cr", "2b", 0.5, 0, 0], ["Np", "2c", 0.5, 0, 0.5], ["O", "4g", 0.2078, 0, 0], ["O", "4h", 0.1859, 0, 0.5], ["O", "8n", 0, 0.3025, 0.2354]], "relaxed_in": "r²SCAN", "starting_structure": "a calculated one from the Alexandria database"}, "values": {"refractive_index_at_long_wavelengths": 2.33, "electronic_permittivity": 5.43, "refractive_index_at_589_nm": 2.46, "refractive_index_at_589_nm_by_polarisation": {"along a": 2.67, "along b": 2.19, "along c": 2.49}, "birefringence_at_long_wavelengths": 0.373, "birefringence_at_589_nm": 0.488, "abbe_number": null, "onset_of_direct_absorption_at_1_per_μm_eV": 2.86, "onset_above_band_gap_eV": 0.43, "onset_of_direct_absorption_at_10_per_μm_eV": 3.05, "direct_absorption_at_589_nm_per_μm": 0, "efficiency_of_an_ideal_solar_cell_0.5_μm_thick_by_direct_absorption_percent": 6.9}, "ground_state": {"method": "r²SCAN", "program": "dft", "energy_above_hull_meV_per_atom": 63, "magnetic_order": "antiferromagnetic", "kind_of_order_is_decided_in_this_method": false}, "notes_on_the_results": {"notes": ["Every transition is moved up by 1.79 eV, which makes the least direct gap 2.46 eV, as in HSE06. The band gap in HSE06 is 2.43 eV, and without phonons nothing is absorbed between the two.", "The transition across r²SCAN's least direct gap is forbidden or nearly so: its Kane energy 2|p|²/m is under 0.01 eV. No transition at that point up to 3.0 eV higher has a mean Kane energy of 1 eV.", "Direct absorption that is under 1 per μm, but can still matter in a thick piece, begins at the least direct gap of 2.46 eV.", "Some polarisation reaches 1 per μm at 2.85 eV, and at 3.34 eV all of them do, a spread of 0.50 eV. By axis, it is first reached at 2.85 eV along a, 2.86 eV along b and 3.34 eV along c. In between, the strongest absorption falls back to 1.9 per μm, at 2.96 eV.", "Up to 9 eV, the mean ε₂, smoothed by 0.1 eV, has 5 peaks, of which the lowest in energy and the most prominent are 1.2 at 3.1 eV, 3.7 at 3.6 eV, 5.0 at 4.7 eV and 6.6 at 7.3 eV.", "The mean index rises by 0.1275 from 656 to 486 nm, for an Abbe number of 11.4, which doesn't count, since the crystal absorbs at or near those wavelengths.", "Sunlight (AM1.5G) offers 7.1 mA/cm² above the band gap of 2.43 eV, of which a film 500 nm thick on a mirror, with no reflection at its front, absorbs 3.5. With only the radiative loss of a perfect absorber with that gap, a film's efficiency would be 6.9%. That is as uncertain as the absorption near the edge.", "The shift exceeds the gap that it corrects, so the strength of the absorption near the edge is uncertain. Where that absorption is strong, the index is uncertain too, even at long wavelengths. In a magnet one shift for all transitions is crude, and those within an ion's own shell, which colour many such crystals, are missing. With Np, spin–orbit coupling could lower the edge by anything from almost nothing to about 1.2 eV, and no value from this spectrum is corrected for that. If p, d or f levels of Np form a band edge, spin–orbit coupling mixes them, which can brighten a weak or forbidden transition, though not one that parity forbids, and can shrink the spread between polarisations. r²SCAN misplaces the f levels of Np, so the transitions from or to them are unreliable.", "The order of its spins splits polarisations that the given structure makes alike, so the spread of the onsets is unsure, and the birefringence may owe something to that order.", "The remaining notes are on the crystal's structure and ground state.", "The magnetic order is undecided, since the lowest states are too close to rank with confidence.", "The gap depends on the order: in r²SCAN and on the same k-points, another state, with a net moment of 3.0 μB per formula unit, has a gap that is 0.31 eV narrower."]}, "run_times": {"this_property": ["HSE06 single point with band energies, 2 runs (24 atoms, 30 k-points, bands at 7 k-points, spin-polarised): 7.8 to 11 min each on 16 vCPUs (Intel Xeon).", "PBEsol+U single point, 2 runs (24 atoms, 18 k-points, spin-polarised): 20 to 23 s each on 4 vCPUs (Intel Xeon).", "PBEsol+U search for the lowest filling of the orbitals (24 atoms, 18 k-points, spin-polarised, light settings): 2.6 min on 4 vCPUs (Intel Xeon).", "r²SCAN single point with independent-particle optics, 2 runs (24 atoms, 144 k-points, spin-polarised): 3.2 min (1 k-point for the optics, 64 empty bands) and 13 min (96 empty bands, k·p interpolation between the k-points) on 16 vCPUs (Intel Xeon).", "Together these used 9.3 vCPU-hours."]}}